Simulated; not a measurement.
{"formula": "Cu2Au4Zn5", "space_group": "P2/m", "property": "plasma frequency and Fermi velocity", "method": {"name": "r²SCAN", "program": "The DFT code and BoltzTraP2 26.3.1", "known_error": "In our tests on 28 metals, its plasma frequencies missed the measured ones by 13% in the median and were mostly too high, most of all in the magnets Fe and FeSn, at 1.7 and 2.6 times the measured."}, "notes": ["BoltzTraP2 interpolated the bands from 2376 irreducible k-points. The sums over the Fermi surface are at 300 K, without spin–orbit coupling. The plasma frequency is Drude's, unscreened. All electrons are taken to have one mean free path λ, which isn't calculated. Correlations that make electrons heavier are left out."], "values": {"plasma_frequency_eV": 6.7, "rms_fermi_velocity_1e5_m_per_s": 9.81, "resistivity_times_mean_free_path_1e-16_ohm_m2": 11.4, "lowest_plasma_frequency_eV": 6.02, "highest_plasma_frequency_eV": 7.23, "resistivity_times_mean_free_path_along_best_axis_1e-16_ohm_m2": 9.11, "resistivity_times_mean_free_path_along_worst_axis_1e-16_ohm_m2": 14.7}, "structure": {"cell": {"a": 7.05, "b": 2.813, "c": 8.483, "beta": 90.26}, "sites": [["Cu", "2m", 0.4235, 0, 0.3709], ["Au", "2n", 0.2465, 0.5, 0.6059], ["Au", "2n", 0.2763, 0.5, 0.1269], ["Zn", "1a", 0, 0, 0], ["Zn", "2m", 0.0705, 0, 0.348], ["Zn", "2m", 0.3703, 0, 0.8652]], "relaxed_in": "r²SCAN", "starting_structure": "a calculated one from the Alexandria database"}, "ground_state": {"method": "r²SCAN", "program": "dft", "energy_above_hull_meV_per_atom": 54, "magnetic_order": "none"}, "notes_on_the_results": {"notes": ["The plasma frequency is 7.23 eV along b, 6.80 at 15° from a and 6.02 at 15° from the normal to the ab plane, with a root mean square of 6.70. On their own k-mesh, these sums have 0.27 states per eV and atom at the Fermi level.", "The resistivity times λ is 9.11 × 10⁻¹⁶ Ω m² along b, 11.8 at 13° from a and 14.7 at 13° from the normal to the ab plane, with a harmonic mean of 11.4."]}, "run_times": {"this_property": ["r²SCAN single point with band energies, 9 runs (11 atoms, 252 k-points): from 11 s (bands at 320 k-points) to 26 s (bands at 792 k-points) on 16 vCPUs (AMD EPYC), summing to 2.9 min.", "BoltzTraP2, band interpolation and Boltzmann transport, 4 runs (11 atoms, 8 bands): from 22 s (336 irreducible k-points) to 51 s (2,376 irreducible k-points) on 4 vCPUs (AMD EPYC), summing to 2.0 min.", "Together these used 54 vCPU-minutes."]}}